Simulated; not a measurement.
{"formula": "K2LiAlH6", "space_group": "R-3m", "property": "point defect", "of": {"defect": "H vacancy", "site": ["H", "18h", 0.1445, 0.8555, 0.4608]}, "method": {"name": "HSE06 supercell at one k-point, with the atoms held where r²SCAN left them after a search in PBEsol, and corrected for its size", "program": "VASP 6.6.1, with our DFT code for the band gap and the permittivities, and pydefect 0.10.1 for the correction", "known_error": "Seven anion vacancies' levels were 0.5 eV from measured ones on average."}, "notes": ["The remaining notes are on the crystal's structure and ground state.", "The gap in r²SCAN is typically 20 to 30% too narrow, by our tests."], "caution": "Some of these results are doubtful; see the notes after them.", "values": {"host_band_gap_eV": 3.69, "stable_charges": [1, 0, -1], "transition_levels": [{"charges": "+1/0", "above_valence_band_eV": 2.56, "below_conduction_band_eV": 1.13}, {"charges": "0/-1", "above_valence_band_eV": 3.62, "below_conduction_band_eV": 0.07}]}, "structure": {"cell": {"a": 5.564, "c": 27.142}, "sites": [["K", "6c", 0, 0, 0.127], ["K", "6c", 0, 0, 0.2863], ["Li", "6c", 0, 0, 0.4075], ["Al", "3a", 0, 0, 0], ["Al", "3b", 0, 0, 0.5], ["H", "18h", 0.1445, 0.8555, 0.4608], ["H", "18h", 0.1512, 0.8488, 0.0372]], "relaxed_in": "r²SCAN", "starting_structure": "a calculated one from the Materials Project"}, "ground_state": {"method": "r²SCAN", "program": "our DFT code", "energy_above_hull_meV_per_atom": 0, "magnetic_order": "none"}, "notes_on_the_results": {"notes": ["Charges from +1 to −1 were calculated, in a supercell of 60 atoms whose images lie 9.6 Å apart. There, at one mean-value k-point, away from Γ, VASP relaxed seven defect structures with PBEsol, and then, with r²SCAN, the best at each charge that the defect held. A relaxation stops, often at its first step in the second functional, once it is predicted to gain under 4 meV more in the first or 8 meV in the second, and that gain is counted. One that runs out of steps may have up to 50 meV left. The size correction (after Kumagai and Oba) uses a static permittivity of 7.5 to 8.3 by axis. Of two sites it is on the one that is lowest at a charge of +1, by 0.07 eV in PBEsol. Its other charges were started only there, and on another site its levels may differ.", "VASP then ran HSE06 on three of the defect's structures and on the perfect cell, with the atoms held. Those are the states that were stable in r²SCAN or might become so, and the hybrid hasn't tested any other charge. The valence-band top is the perfect cell's highest level, moved by r²SCAN's step from its k-point to the true top, and the gap of 3.7 eV is HSE06's by our DFT code.", "As the Fermi level rises through the gap, the defect's charge goes from +1 to 0, then −1. (+1/0) lies 2.56 eV above the valence-band top and 1.13 eV below the conduction-band bottom. (0/−1) lies 3.62 eV above the valence-band top and 0.07 eV below the conduction-band bottom.", "Counting from the valence-band top, the study from r²SCAN's energies, in the same gap, has (+1/0) at 2.48 eV.", "At a charge of +1, its nearest Al (at first 1.75 Å away) moves about 0.15 Å outwards, and its nearest Li (at first 2.01 Å away) moves about 0.2 Å outwards. At a charge of 0, with one unpaired electron and 57% of the atoms' spin on one Al and four K, its nearest Al (at first 1.75 Å away) moves by under 0.05 Å on average, and its nearest Li (at first 2.01 Å away) moves about 0.05 Å outwards. At a charge of −1, its nearest Al (at first 1.75 Å away) moves about 0.2 Å inwards, and its nearest Li (at first 2.01 Å away) moves about 0.05 Å outwards.", "The level (0/−1) lies so near the conduction-band bottom that the charge −1 may not be stable. HSE06 often makes so wide a gap too narrow, by a few tenths of an eV or, in the widest, by over 2 eV, so levels may lie further from one edge or both than is given, and one just inside the true gap may be missed."]}, "run_times": {"this_property": ["Our DFT code, r²SCAN single point (20 atoms, 32 k-points): 5 s on 4 vCPUs (AMD EPYC).", "Our DFT code, HSE06 single point with band energies (20 atoms, 25 k-points, bands at 1 k-point): 47 s on 16 vCPUs (AMD EPYC).", "Our DFT code, r²SCAN single point with band energies (20 atoms, 108 k-points, bands at 4 k-points): 7 s on 4 vCPUs (AMD EPYC).", "Our DFT code, r²SCAN DFPT Γ-point phonons, permittivity and Born charges with their ground state (20 atoms, 32 k-points, further k-points of its own for the field's response): 18 s on 16 vCPUs (AMD EPYC).", "pydefect, finite-size charge corrections, 8 runs: 2 to 3 s each on 4 vCPUs (AMD EPYC), summing to 18 s.", "Its runs, timed or not, include those on the perfect crystal, and the semilocal search for the defect's structures."]}}